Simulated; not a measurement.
{"formula": "K2Na3P3O10", "space_group": "C2/c", "property": "electric field gradients and quadrupole couplings", "method": {"name": "r²SCAN", "program": "dft", "known_error": "In our tests on 74 crystals, 83 quadrupole couplings of various elements lay typically 10% from the measured ones, and within 25% four times in five, though small ones can be far off."}, "notes": ["The gradients are for atoms at rest. Vzz is the tensor's principal value of largest size. A coupling is the size of eQVzz/h, for the isotope's tabulated quadrupole moment Q (Stone, IAEA, INDC(NDS)-0833, 2021). A site's number counts its element's sites in the structure's order.", "The remaining notes are on the crystal's structure and ground state.", "The gap in r²SCAN is typically 20 to 30% too narrow, by our tests."], "values": {"sites": {"K": {"Vzz_1e21_V_per_m2": 3.15, "asymmetry": 0.2, "isotope": "39K", "quadrupole_coupling_size_MHz": 4.59, "highest_NQR_line_MHz": 2.31}, "Na1": {"Vzz_1e21_V_per_m2": -0.38, "asymmetry": 0.39, "Vzz_axis": "at 45° to its shortest bond (to O)", "isotope": "23Na", "quadrupole_coupling_size_MHz": 0.944, "highest_NQR_line_MHz": 0.484}, "Na2": {"Vzz_1e21_V_per_m2": 1.25, "asymmetry": 0.49, "Vzz_axis": "at 79° to its shortest bond (to O)", "isotope": "23Na", "quadrupole_coupling_size_MHz": 3.14, "highest_NQR_line_MHz": 1.63}, "P1": {"Vzz_1e21_V_per_m2": -6.47, "asymmetry": 0.49}, "P2": {"Vzz_1e21_V_per_m2": 7.58, "asymmetry": 0.03}, "O1": {"Vzz_1e21_V_per_m2": 11.6, "asymmetry": 0.68, "isotope": "17O", "quadrupole_coupling_size_MHz": 7.19, "highest_NQR_line_MHz": 2.01}, "O2": {"Vzz_1e21_V_per_m2": 7.8, "asymmetry": 0.26, "isotope": "17O", "quadrupole_coupling_size_MHz": 4.83, "highest_NQR_line_MHz": 1.43}, "O3": {"Vzz_1e21_V_per_m2": 7.96, "asymmetry": 0.18, "isotope": "17O", "quadrupole_coupling_size_MHz": 4.93, "highest_NQR_line_MHz": 1.47}, "O4": {"Vzz_1e21_V_per_m2": 7.77, "asymmetry": 0.2, "isotope": "17O", "quadrupole_coupling_size_MHz": 4.81, "highest_NQR_line_MHz": 1.43}, "O5": {"Vzz_1e21_V_per_m2": 7.69, "asymmetry": 0.24, "isotope": "17O", "quadrupole_coupling_size_MHz": 4.76, "highest_NQR_line_MHz": 1.41}}}, "structure": {"cell": {"a": 9.813, "b": 5.587, "c": 18.608, "beta": 96.16}, "sites": [["K", "8f", 0.0946, 0.2235, 0.5774], ["Na", "4c", 0.25, 0.25, 0], ["Na", "8f", 0.2193, 0.1885, 0.8297], ["P", "4e", 0, 0.4044, 0.25], ["P", "8f", 0.0677, 0.2743, 0.399], ["O", "8f", 0.0457, 0.211, 0.3116], ["O", "8f", 0.0749, 0.2817, 0.0768], ["O", "8f", 0.1218, 0.4562, 0.7308], ["O", "8f", 0.1429, 0.4888, 0.9054], ["O", "8f", 0.1516, 0.062, 0.4288]], "relaxed_in": "r²SCAN", "starting_structure": "a measured one from the Crystallography Open Database"}, "ground_state": {"method": "r²SCAN", "program": "dft", "energy_above_hull_meV_per_atom": 0, "magnetic_order": "none"}, "run_times": {"this_property": ["r²SCAN single point with electric field gradients (36 atoms, 80 k-points): 15 s on 16 vCPUs (AMD EPYC)."]}}